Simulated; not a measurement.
{"formula": "LiIn2PaS6", "space_group": "R3", "property": "relaxed structure and formation energy", "method": {"name": "r²SCAN", "program": "dft", "known_error": "On compounds of Pa to Cm in our tests, with or without rVV10, it missed over 50 measured formation enthalpies by 0.07 to 0.08 eV per atom and 147 volumes by 2.2% on average. Its competing phases and elements may have used any of our builds. Put on one zero, their energies agreed within 0.13 meV per atom in nine of ten, but about one magnetic run in fifty ended in another state."}, "notes": ["A learned potential took the relaxation's first steps, and DFT finished it. No distortion of lower symmetry was looked for, except any that an order of spins or orbitals brings, so the crystal may be unstable against one.", "The values with spin–orbit coupling rest on a further run, with no atom moved. All the others leave it out. With Pa to Cm we haven't tested the coupling's effect on the formation energy against measurement, and it can differ much between functionals and between programs.", "The hull is built from a list of measured and predicted phases of these elements, in the same method. Most of those were relaxed by a learned potential and then loosely by DFT, which in a few left the potential's cell as it was.", "In our tests the cohesive energies of Th to Cm missed by up to 1 eV per atom.", "A label such as In1 counts that element's sites, in the structure's order.", "Our list of phases has no other structure of this formula, so none was compared.", "Few compounds of Pa have been made, so a missing competing phase is likelier than usual.", "Protactinium has no stable isotope, so this crystal is radioactive.", "The gap in r²SCAN is typically 20 to 30% too narrow, by our tests.", "With spin–orbit coupling a gap in r²SCAN is usually too narrow, so it needn't be nearer the real one than the gap without."], "structure": {"cell": {"a": 6.591, "c": 18.058}, "sites": [["Li", "3a", 0, 0, 0], ["In", "3a", 0, 0, 0.1985], ["In", "3a", 0, 0, 0.7021], ["Pa", "3a", 0, 0, 0.5068], ["S", "9b", 0.0004, 0.6889, 0.5994], ["S", "9b", 0.0048, 0.3107, 0.0966]], "relaxed_in": "r²SCAN", "before_relaxation": {"source": "a calculated one from the Alexandria database", "space_group": "R3", "cell": {"a": 6.62, "c": 18.18}, "sites": [["Li", "3a", 0, 0, 0], ["In", "3a", 0, 0, 0.1972], ["In", "3a", 0, 0, 0.7007], ["Pa", "3a", 0, 0, 0.5053], ["S", "9b", 0.0042, 0.6908, 0.597], ["S", "9b", 0.0085, 0.3124, 0.0941]]}}, "values": {"formation_energy_eV_per_atom": -1.187, "energy_above_hull_meV_per_atom": 80, "cohesive_energy_eV_per_atom": 4.24, "band_gap_eV": 2.04, "gap_is_direct": false, "least_direct_gap_eV": 2.09, "density_g_per_cm3": 4.84, "volume_Å3_per_atom": 22.65, "magnetic_order": "none", "formation_energy_with_spin_orbit_eV_per_atom": -1.194, "band_gap_with_spin_orbit_eV": 1.9, "least_direct_gap_with_spin_orbit_eV": 1.94, "dimensions_of_bonding": 3, "is_polar": true, "nearest_neighbours_Å": {"In–S": 2.56, "Li–S": 2.58, "Pa–S": 2.65}, "neighbours": {"Li": "6 S (3 at 2.58 and 3 at 2.68 Å) [LiS₆ octahedron, angles 82 to 100°]", "In1": "6 S (3 at 2.58 and 3 at 2.74 Å) [InS₆ octahedron, angles 80 to 100°]", "In2": "6 S (3 at 2.56 and 3 at 2.77 Å) [InS₆ octahedron, angles 80 to 103°]", "Pa": "6 S at 2.65 Å [PaS₆ octahedron, angles 84 to 95°]", "S1": "1 Li at 2.58 Å, 2 In at 2.58 and 2.77 Å and 1 Pa at 2.65 Å", "S2": "2 In at 2.56 and 2.74 Å, 1 Pa at 2.65 Å and 1 Li at 2.68 Å"}, "shortest_distances_of_other_pairs_Å": {"In–Pa": 3.53, "Li–In": 3.59}, "lowest_mixture_of_other_formulas": [{"formula": "Pa2S5", "space_group": "C2/c", "share_of_atoms": 0.35, "formation_energy_eV_per_atom": -1.766, "structure_is_from": "Alexandria"}, {"formula": "LiIn5S8", "space_group": "F-43m", "share_of_atoms": 0.35, "formation_energy_eV_per_atom": -0.883, "structure_is_from": "OQMD"}, {"formula": "LiInS2", "space_group": "Pna2_1", "share_of_atoms": 0.3, "formation_energy_eV_per_atom": -1.134, "structure_is_from": "the Materials Project"}], "energy_above_that_mixture_meV_per_atom": 80}, "notes_on_the_results": {"notes": ["Through its 6 S, Li shares a face with 1 In, edges with 3 In, and corners with 3 In and 6 Pa. Through its 6 S, In1 shares a face with 1 Li, edges with 3 Pa, and corners with 3 Li and 6 In (In–S–In 130 to 132°). Through its 6 S, In2 shares a face with 1 Pa, edges with 3 Li, and corners with 6 In (In–S–In 130 to 132°) and 3 Pa. Through its 6 S, Pa shares a face with 1 In, edges with 3 In, and corners with 6 Li and 3 In.", "The formation energy is relative to bcc Li, tetragonal In, tetragonal Pa and orthorhombic S₈.", "No moments survive from a start with parallel spins.", "The band gap is indirect, from a point near k = (0.25, 0.3, 0.42) to a point near k = (0, 0, 0.6). The least direct gap lies at a point near k = (0.31, 0.26, 0.19). Here k is in the reciprocal axes of the conventional cell."]}, "run_times": {"relaxation_and_ground_state": ["The learned potential PET-MAD, first guess at the structure, which DFT may not use (10 atoms): 13 s on 4 vCPUs (Intel Xeon).", "r²SCAN single point, 3 runs (10 atoms): from 6 s (3×3×3 k-mesh) to 22 s (50 k-points, spin-polarised) on 4 vCPUs (Intel Xeon), summing to 41 s.", "r²SCAN relaxation (10 atoms, 50 k-points, 7 steps): 23 s on 4 vCPUs (Intel Xeon).", "r²SCAN single point with band energies, 3 runs (10 atoms, 50 k-points): from 18 s (bands at 65 k-points) to 27 s (bands at 53 k-points) on 4 vCPUs (Intel Xeon), summing to 67 s.", "r²SCAN+SOC single point with band energies, 2 runs (10 atoms, 3×3×3 k-mesh): 6 s (with a search for the band edges over many further k-points) and 11 s (bands at 12 k-points) on 16 vCPUs (Intel Xeon).", "Together these used 14 vCPU-minutes."]}}